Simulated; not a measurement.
{"formula": "Mn4Ta2O9", "space_group": "P-3c1", "property": "a calculation that gave no result", "of": {"calculation": "magnetocrystalline anisotropy", "settings": {"functional": "r2SCAN", "self-consistent": false}}, "method": {"name": "magnetocrystalline anisotropy, for the crystal as relaxed in r²SCAN+U (U = 1.7 eV on Mn)", "program": "dft"}, "notes": ["The remaining notes are on the crystal's structure and ground state.", "In our tests on oxides of divalent Mn or Ni, the gap in r²SCAN with a U was mostly too narrow, by up to 1.8 eV.", "r²SCAN+U can choose the wrong magnetic order, or give one to a crystal that really has none."], "structure": {"cell": {"a": 5.324, "c": 14.351}, "sites": [["Mn", "4d", "1/3", "2/3", 0.0185], ["Mn", "4d", "1/3", "2/3", 0.3036], ["Ta", "4c", 0, 0, 0.1432], ["O", "6f", 0.2769, 0, 0.25], ["O", "12g", 0.0274, 0.3353, 0.9139]], "relaxed_in": "r²SCAN+U (U = 1.7 eV on Mn)", "starting_structure": "a calculated one from the Materials Project"}, "ground_state": {"method": "r²SCAN+U", "program": "dft", "energy_above_hull_meV_per_atom": 0, "magnetic_order": "antiferromagnetic"}, "notes_on_the_results": {"notes": ["The anisotropy is not settled, since the spins' response to spin–orbit coupling comes out unstable. An unstable response may be the method's fault, or the calculated collinear order may be no minimum."]}, "run_times": {"this_calculation": ["r²SCAN single point with force-theorem magnetic anisotropy, stopped by an error, 3 runs (30 atoms, 36 k-points, spin-polarised): 44 to 80 s each on 16 vCPUs (AMD EPYC), summing to 2.9 min."]}}